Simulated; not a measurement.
{"formula": "Ba2GaTeS5", "space_group": "Cmc2_1", "property": "plasma frequency and Fermi velocity", "method": {"name": "r²SCAN+rVV10", "program": "The DFT code and BoltzTraP2 26.3.1", "known_error": "In our tests on 28 metals, its plasma frequencies missed the measured ones by 13% in the median and were mostly too high, most of all in the magnets Fe and FeSn, at 1.7 and 2.6 times the measured."}, "notes": ["BoltzTraP2 interpolated the bands from 220 irreducible k-points. The sums over the Fermi surface are at 300 K, without spin–orbit coupling. The plasma frequency is Drude's, unscreened. All electrons are taken to have one mean free path λ, which isn't calculated. Correlations that make electrons heavier are left out."], "caution": "Some of these results are doubtful; see the notes after them.", "structure": {"cell": {"a": 4.293, "b": 17.38, "c": 12.736}, "sites": [["Ba", "4a", 0, 0.1069, 0], ["Ba", "4a", 0, 0.1376, 0.3613], ["Ga", "4a", 0, 0.4448, 0.2751], ["Te", "4a", 0, 0.2078, 0.6479], ["S", "4a", 0, 0.0289, 0.6868], ["S", "4a", 0, 0.2926, 0.0424], ["S", "4a", 0, 0.3219, 0.3344], ["S", "4a", 0, 0.3461, 0.6771], ["S", "4a", 0, 0.4834, 0.9218]], "relaxed_in": "r²SCAN+rVV10", "starting_structure": "a calculated one from the Alexandria database"}, "values": {"plasma_frequency_eV": 2.0, "rms_fermi_velocity_1e5_m_per_s": 8.72, "resistivity_times_mean_free_path_1e-16_ohm_m2": 107, "lowest_plasma_frequency_eV": 0.01, "highest_plasma_frequency_eV": 3.46, "resistivity_times_mean_free_path_along_best_axis_1e-16_ohm_m2": 35.7, "resistivity_times_mean_free_path_along_worst_axis_1e-16_ohm_m2": null}, "ground_state": {"method": "r²SCAN+rVV10", "program": "dft", "energy_above_hull_meV_per_atom": 97, "magnetic_order": "none"}, "notes_on_the_results": {"notes": ["The plasma frequency is 3.46 eV along a, 0.09 along c and 0.01 along b, with a root mean square of 2.00. On their own k-mesh, these sums have 0.053 states per eV and atom at the Fermi level.", "The resistivity times λ is 35.7 × 10⁻¹⁶ Ω m² along a, 57000 along c and over 100000 along b, with a harmonic mean of 107. A product of over 999 isn't given as a value, since it is only rough, and the k-mesh's noise can make it far too low.", "A plasma frequency under 0.2 eV may be mostly the k-mesh's noise.", "Its free electrons move almost only along one direction. Such a metal often opens a gap by a Peierls distortion, which needs a larger cell or less symmetry than the relaxation allows."]}, "run_times": {"this_property": ["r²SCAN+rVV10 single point with band energies, 5 runs (18 atoms, 120 k-points): from 22 s (bands at 48 k-points) to 68 s (bands at 320 k-points) on 16 vCPUs (AMD EPYC), summing to 4.0 min.", "BoltzTraP2, band interpolation and Boltzmann transport, 3 runs (18 atoms, 3 bands): from 2 s (220 irreducible k-points) to 3 s (96 irreducible k-points) on 4 vCPUs (AMD EPYC), summing to 8 s.", "Together these used 64 vCPU-minutes."]}}